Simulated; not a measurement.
{"formula": "VCr2Pd9", "space_group": "P4/mmm", "property": "magnetocrystalline anisotropy and orbital moments", "method": {"name": "r²SCAN with spin–orbit coupling, in the projected form, by second variation, summed by tetrahedra", "program": "dft", "known_error": "On 20 ferromagnetic metals in our tests, given their measured structures and orders, it had the measured easy direction for 16 and the anisotropy constant within a factor of two for 10, but another order can reverse its sign. r²SCAN has no unique form for spins that can tilt. On 60 random magnets with small cells, in the DFT code but with smearing, older PAW data and coarser k-meshes, the spin–orbit part in its multicollinear form, which we trust less, differed from the projected form's by a median of 21%, and had the other sign for 6. In the projected form, second variation came within 10% of self-consistent runs for 56 of the 58 of those that had both."}, "notes": ["The anisotropy is for 0 K, and includes the dipolar energy. We haven't tested the orbital moments against measurements.", "An element's sites are numbered as they come in the structure.", "The remaining notes are on the crystal's structure and ground state.", "r²SCAN puts the magnetic metals Cr, Fe and Co too low in energy beside many of their compounds, so one that has been made can seem unstable, most of all where that element is among its competing phases.", "r²SCAN can give a metal moments that are too large, or that the real one lacks, and can choose the wrong order."], "caution": "The crystal's structure or ground state is in some doubt; see the notes after the results.", "values": {"anisotropy_constant_MJ_per_m3": 0.57, "anisotropy_energy_meV_per_magnetic_atom": 0.21, "easy_axis": "c", "direction_is_clear_of_the_k_point_error": true, "spin_magnetisation_T": 0.09, "orbital_moments_μB": {"spins along c": {"V": -0.006, "Cr": 0.011, "Pd1": 0.026, "Pd2": 0.003, "Pd3": 0.005, "Pd4": 0.016}, "spins along a": {"V": 0.004, "Cr": 0.01, "Pd1": 0.024, "Pd2": 0.003, "Pd3": 0.007, "Pd4": 0.013}}}, "structure": {"cell": {"a": 3.879, "c": 11.729}, "sites": [["V", "1a", 0, 0, 0], ["Cr", "2g", 0, 0, 0.3355], ["Pd", "1c", 0.5, 0.5, 0], ["Pd", "2e", 0, 0.5, 0.5], ["Pd", "2h", 0.5, 0.5, 0.3314], ["Pd", "4i", 0, 0.5, 0.1631]], "relaxed_in": "r²SCAN", "starting_structure": "a calculated one from the Alexandria database"}, "ground_state": {"method": "r²SCAN", "program": "dft", "energy_above_hull_meV_per_atom": 2, "magnetic_order": "ferrimagnetic"}, "notes_on_the_results": {"notes": ["In the calculated order, spins are opposed in all of the Cr–Cr pairs at 3.86 Å and in all at 3.88 Å. The real crystal's pattern can be another.", "Spin–orbit coupling is added to the collinear state by second variation. In r²SCAN the spin moments within atomic spheres are V 1.67; Cr 3.46 and −3.43; Pd1 −0.11; Pd3 −0.04; Pd4 −0.07 μB. The magnetic atoms are taken to be those of V and Cr.", "The easy axis is c. Spins at right angles to it, along a, cost 0.210 meV per magnetic atom more, so K = 0.57 MJ/m³, to within about 0.05 from the k-points and how they are summed.", "In meV per magnetic atom, the energy along a less that along c is made of +0.168 from spin–orbit coupling in second variation with smearing, +0.039 from removing the smearing and +0.003 from the dipolar fields between the atoms (without a sample's shape). Half the change in each element's spin–orbit energy is V +0.004, Cr +0.005, Pd +0.156. That splits what two elements cause together equally between them, and would add up to the first part if second order were exact.", "Orbital moments are means over a site's atoms, projected on orthogonalised (Löwdin) atomic orbitals, in second variation, and positive where parallel to the atom's spin.", "The anisotropy field 2|K|/M would be 15.7 T and the hardness 9.26, but no field, magnetic hardness or energy product is given as a value where μ₀M is under 0.2 T.", "The dipolar part is summed over the spin density of the run without spin–orbit coupling. It leaves out each atom's field on itself, taking an atom to be all the points that lie nearest to it.", "In its projected form, r²SCAN sees the spin density only along the direction that is being tested, so a tilt of the spins away from that direction has no exchange field.", "The finest k-mesh has 1,024 points. The directions' energies are summed on it by tetrahedra, which have no smearing but converge more slowly with the k-mesh. The density, the spin and orbital moments and the elements' shares have a Gaussian smearing of 0.1 eV. The PAW data and the cutoff, of 528 eV, are the defaults of the DFT code.", "The remaining notes are on the crystal's structure and ground state.", "In its magnetic order, a distortion shifts atoms by up to 0.03 Å, which is averaged out in the structure that is given."]}, "run_times": {"this_property": ["r²SCAN single point (24 atoms, 128 k-points, spin-polarised): 72 s on 8 vCPUs (Intel Xeon).", "NumPy and SciPy, dipolar sum over the spin density: 16 s on 8 vCPUs (Intel Xeon).", "r²SCAN single point with force-theorem magnetic anisotropy, continued from the converged state, 2 runs (24 atoms, 128 k-points, spin-polarised): 7.0 min and 14 min (1,024-point k-mesh for the non-self-consistent bands) on 8 vCPUs (Intel Xeon).", "Together these used 3.0 vCPU-hours."]}}